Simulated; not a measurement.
{"formula": "Ti5S8", "space_group": "C2/m", "property": "surface energy and work function", "of": {"face": "(2 0 -1)", "terminations": ["4 S, with 4 Ti at 1.44 Å beneath it as cut", "Ti, with 4 S at 1.45 Å beneath it as cut"]}, "method": {"name": "r²SCAN on a slab", "program": "dft", "known_error": "In our r²SCAN tests on four faces of Fe and Ni, work functions were 0.25 to 1.0 eV too low, and Fe's mean surface energy matched measurement; other magnets' are untested."}, "notes": ["The slab was started in the crystal's magnetic order, and no other was tried at the face.", "The surface stress is rough: in our test on one face of a metal, it went from 0.8 to 1.9 N/m with the mesh and the thickness.", "The cut breaks 7.3 Ti–S (2.45 to 2.46 Å) and 2.4 Ti–Ti (2.89 Å) bonds per nm², for the two new faces together.", "The slab's two sides differ, so its energy and stress are their means, and any pair of numbers is in the order of the terminations.", "The slab is bare and stoichiometric. A learned potential (PET-OMat) chose its cut and starting positions, from which r²SCAN relaxed it, with its middle held. A reconstruction may have been missed, and no other thickness was tried."], "caution": "The crystal's structure or ground state is in some doubt; see the notes after the results.", "structure": {"cell": {"a": 11.538, "b": 6.882, "c": 8.232, "beta": 133.81}, "sites": [["Ti", "2a", 0, 0, 0], ["Ti", "4h", 0, 0.2644, 0.5], ["Ti", "4i", 0.2559, 0, 0.0108], ["S", "4i", 0.0352, 0, 0.3304], ["S", "4i", 0.4587, 0, 0.6671], ["S", "8j", 0.2082, 0.2491, 0.1697]], "relaxed_in": "r²SCAN", "starting_structure": "a calculated one from the Materials Project", "slab": {"atoms": 52, "thickness_A": 11.5, "surface_cell": {"a": 6.88, "b": 11.88, "gamma": 90.0}}}, "values": {"mean_surface_energy_J_per_m2": 0.69, "work_function_eV": [5.63, 2.87], "mean_tensile_surface_stress_averaged_over_directions_N_per_m": -0.4, "outer_atoms_move_out_from_slab_middle_A": [{"S": -0.04}, {"Ti": -0.38}]}, "ground_state": {"method": "r²SCAN", "program": "dft", "energy_above_hull_meV_per_atom": 2, "magnetic_order": "antiferromagnetic", "kind_of_order_is_decided_in_this_method": false}, "notes_on_the_results": {"notes": ["Another cut of this face gives 0.63 J/m².", "The remaining notes are on the crystal's structure and ground state.", "Learned potentials relaxed some other structures of this formula and put them higher, and DFT didn't calculate them, so one may still be lower.", "The magnetic order is undecided, since the lowest states are too close to rank with confidence. Only some starts reach its moments, and DFT often gives such a metal moments that the real one lacks, so this one's may not be real."]}, "run_times": {"this_property": ["The learned potential PET-OMat, first guess at the structure, which DFT may not use (26 atoms): 8 s on 4 vCPUs (AMD EPYC).", "The learned potential PET-OMat, screening and relaxations of candidate slabs, 4 runs: from 44 s (at most 96 atoms, 1 face) to 4.6 min (at most 96 atoms, 7 faces) on 16 vCPUs, summing to 10 min.", "r²SCAN relaxation in a fixed cell, 4 runs (spin-polarised, cell with vacuum): from 80 s (26 atoms, 36 k-points, 5 steps) to 3.3 min (52 atoms, 24 k-points, 4 steps) on 16 vCPUs (AMD EPYC), summing to 10 min.", "r²SCAN single point, 7 runs (spin-polarised): from 64 s (26 atoms, 81 k-points, cell with vacuum) to 3.4 min (26 atoms, 480 k-points) on 16 vCPUs (AMD EPYC), summing to 16 min.", "Together these used 9.8 vCPU-hours.", "These runs were for 4 cuts of its faces together."]}}